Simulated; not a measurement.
{"formula": "Rb3Ti3O(PO4)3(P2O7)", "space_group": "Pca2_1", "property": "the gap and the moments in a hybrid functional", "method": {"name": "a hybrid functional, starting from the crystal as relaxed in r²SCAN", "program": "dft", "settings": {"hybrid": "PBE0"}, "run_in": "PBE0", "as_run": ["The DFT code calculated the crystal as relaxed in r²SCAN, with no atom moved, in PBE0, which has 25% exact exchange at every range, with the rest of exchange and correlation from PBE."], "in_general": "Bands and any moments are made self-consistent in the hybrid from the ground state's magnetic order, with atoms held and without spin–orbit coupling. The less a crystal screens, the more exact exchange it needs. In our tests against 125 nonmagnetic solids' measured gaps, HSE06 was mostly nearer where PBE0 gave under 5 eV, which averaged 0.5 too wide. PBE0 was nearer above. Beyond 6.5 eV both fell short. The DFT code gives the levels and the moments, and our own scripts find the band edges among them."}, "notes": ["The DFT code calculated the crystal as relaxed in r²SCAN, with no atom moved, in PBE0, which has 25% exact exchange at every range, with the rest of exchange and correlation from PBE."], "structure": {"cell": {"a": 18.358, "b": 6.316, "c": 14.847}, "sites": [["Rb", "4a", 0.1486, 0.1321, 0], ["Rb", "4a", 0.1534, 0.1291, 0.5536], ["Rb", "4a", 0.176, 0.1513, 0.2785], ["Ti", "4a", 0.0444, 0.7439, 0.1528], ["Ti", "4a", 0.0514, 0.7441, 0.3897], ["Ti", "4a", 0.1476, 0.7524, 0.7811], ["P", "4a", 0.0025, 0.2457, 0.4204], ["P", "4a", 0.0101, 0.755, 0.6236], ["P", "4a", 0.1024, 0.2547, 0.7775], ["P", "4a", 0.2225, 0.641, 0.1284], ["P", "4a", 0.2269, 0.6437, 0.4373], ["O", "4a", 0.0164, 0.7587, 0.0198], ["O", "4a", 0.0285, 0.759, 0.5236], ["O", "4a", 0.0358, 0.4407, 0.1469], ["O", "4a", 0.0393, 0.0562, 0.1481], ["O", "4a", 0.0487, 0.4408, 0.3974], ["O", "4a", 0.0509, 0.0558, 0.3958], ["O", "4a", 0.0537, 0.2527, 0.8612], ["O", "4a", 0.0593, 0.2512, 0.6895], ["O", "4a", 0.067, 0.7594, 0.8627], ["O", "4a", 0.0705, 0.7481, 0.2696], ["O", "4a", 0.0818, 0.762, 0.6781], ["O", "4a", 0.1477, 0.7469, 0.117], ["O", "4a", 0.1509, 0.4527, 0.7795], ["O", "4a", 0.1546, 0.0645, 0.7805], ["O", "4a", 0.1556, 0.755, 0.4124], ["O", "4a", 0.2112, 0.7593, 0.8881], ["O", "4a", 0.2219, 0.4058, 0.1316], ["O", "4a", 0.2277, 0.4089, 0.4316], ["O", "4a", 0.2341, 0.7237, 0.5405], ["O", "4a", 0.2358, 0.7554, 0.7039]], "relaxed_in": "r²SCAN", "starting_structure": "a measured one from the Crystallography Open Database"}, "values": {"band_gap_by_PBE0_in_eV": 5.12}, "notes_on_the_results": {"notes": ["Band gap (PBE0): 5.12 eV, indirect, from Γ to a point near k = (0, 0.33, 0). The least direct gap is 5.17 eV, at Γ. r²SCAN's own gap is 3.07 eV, and its least direct gap is 3.11 eV. Here k is in the reciprocal axes of the conventional cell."]}, "run_times": {"this_calculation": ["PBE0 single point with band energies (124 atoms, 4 k-points, bands at 1 k-point): 3.2 min on 32 vCPUs (AMD EPYC)."]}}